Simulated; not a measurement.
{"formula": "Sr2TiO4", "space_group": "P2_1/c", "property": "effective masses", "method": {"name": "r²SCAN without spin–orbit coupling or phonons, as the bare bands' conductivity masses, averaged over each edge's carriers at 300 K", "program": "The DFT code and BoltzTraP2 26.3.1", "known_error": "We have no test on bands as narrow as its holes', whose masses depend strongly on the functional, and whose real carriers often hop as small polarons, while in our tests the electrons' masses of 12 semiconductors were 8% off HSE06's."}, "notes": ["A carrier's mass is the harmonic mean over directions.", "The distance to the next band is the least at one k-point, among the states within 0.1 eV of the edge.", "A density-of-states mass gives the effective density of states at 300 K, and can lie under the conductivity mass where a band isn't parabolic.", "Coordinates of k are in the reciprocal axes of the conventional cell.", "The remaining notes are on the crystal's structure and ground state.", "In a wide-gap oxide of Ti, V, Nb, Ta, Mo or W, the gap in r²SCAN is typically 0 to 15% below the measured edge of absorption, by our tests."], "values": {"electron_mass_mₑ": 1.8, "electron_masses_by_direction_mₑ": {"at 17° from the normal to the ab plane": 1.5, "along b": 1.7, "at 17° from a": 2.3}, "electron_density_of_states_mass_mₑ": 1.5, "effective_density_of_conduction_states_at_300_K_per_cm3": 4.4e+19, "conduction_bottom_at": "Γ", "distance_to_the_next_conduction_band_eV": 0.01, "hole_mass_mₑ": 5.9, "hole_masses_by_direction_mₑ": {"at 29° from the normal to the bc plane": 4.1, "along b": 4.2, "at 29° from c": 41}, "hole_density_of_states_mass_mₑ": 6.8, "effective_density_of_valence_states_at_300_K_per_cm3": 4.4e+20, "valence_top_at": "zone-boundary point k = (0.5, 0, 0)", "distance_to_the_next_valence_band_eV": 0.0}, "structure": {"cell": {"a": 5.956, "b": 7.296, "c": 11.12, "beta": 116.27}, "sites": [["Sr", "4e", 0.0107, 0.0014, 0.2974], ["Sr", "4e", 0.2877, 0.6541, 0.5668], ["Ti", "4e", 0.3548, 0.2176, 0.5832], ["O", "4e", 0.1425, 0.1651, 0.1366], ["O", "4e", 0.2648, 0.5175, 0.0547], ["O", "4e", 0.2839, 0.1667, 0.9249], ["O", "4e", 0.3147, 0.7443, 0.7991]], "relaxed_in": "r²SCAN", "starting_structure": "a guess, made by putting other elements into another crystal's structure, and relaxing or resizing it with learned potentials"}, "ground_state": {"method": "r²SCAN", "program": "dft", "energy_above_hull_meV_per_atom": 34, "magnetic_order": "none"}, "notes_on_the_results": {"notes": ["The remaining notes are on the crystal's structure and ground state.", "The crystal lies 34 meV per atom above another structure of this formula, a measured one (COD 1517788) in space group I4/mmm."]}, "run_times": {"this_property": ["r²SCAN single point with band energies, 5 runs (28 atoms, 24 k-points): from 11 s (bands at 40 k-points) to 35 s (bands at 320 k-points) on 16 vCPUs (AMD EPYC), summing to 2.2 min.", "BoltzTraP2, band interpolation and Boltzmann transport (28 atoms, 15 bands, 411 irreducible k-points): 7 s on 4 vCPUs (Intel Xeon).", "Together these used 35 vCPU-minutes."]}}